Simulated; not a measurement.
{"formula": "Rb2NaLi2ReO6", "space_group": "C2/m", "property": "electric field gradients and quadrupole couplings", "method": {"name": "r²SCAN", "program": "dft", "known_error": "In our tests on 74 crystals, 83 quadrupole couplings of various elements lay typically 10% from the measured ones, and within 25% four times in five, though small ones can be far off."}, "notes": ["The gradients are for atoms at rest. Vzz is the tensor's principal value of largest size. A coupling is the size of eQVzz/h, for the isotope's tabulated quadrupole moment Q (Stone, IAEA, INDC(NDS)-0833, 2021). A site's number counts its element's sites in the structure's order. The gradients are calculated with harder PAW data than usual, which can change the gradients at elements other than Re by about a tenth.", "Spin–orbit coupling is left out, which can move the gradients at and beside Re. In our tests it moved some heavy elements' by next to nothing, and Bi's in Bi₂Se₃ by over half.", "The remaining notes are on the crystal's structure and ground state.", "The gap in r²SCAN is typically 20 to 30% too narrow, by our tests."], "caution": "Some of these results are doubtful; see the notes after them.", "structure": {"cell": {"a": 6.006, "b": 12.346, "c": 5.06, "beta": 108.6}, "sites": [["Rb", "4g", 0, 0.1827, 0], ["Na", "2c", 0, 0, 0.5], ["Li", "4h", 0, 0.4064, 0.5], ["Re", "2b", 0, 0.5, 0], ["O", "4i", 0.2926, 0, 0.2125], ["O", "8j", 0.1759, 0.3917, 0.2411]], "relaxed_in": "r²SCAN", "starting_structure": "a calculated one from the Open Quantum Materials Database"}, "values": {"sites": {"Rb": {"Vzz_1e21_V_per_m2": 6.57, "asymmetry": 0.68, "isotope": "87Rb", "quadrupole_coupling_size_MHz": 21.2, "highest_NQR_line_MHz": 11.4}, "Na": {"Vzz_1e21_V_per_m2": -1.81, "asymmetry": 0.71, "isotope": "23Na", "quadrupole_coupling_size_MHz": 4.56, "highest_NQR_line_MHz": 2.47}, "Li": {"Vzz_1e21_V_per_m2": -0.25, "asymmetry": 0.98, "isotope": "7Li", "quadrupole_coupling_size_MHz": 0.239, "highest_NQR_line_MHz": 0.137}, "Re": {"Vzz_1e21_V_per_m2": 7.36, "asymmetry": 0.81, "Vzz_axis": "at 42° to its shortest bond (to O)", "isotope": "187Re", "quadrupole_coupling_size_MHz": 345, "highest_NQR_line_MHz": 94.3}, "O1": {"Vzz_1e21_V_per_m2": 1.43, "asymmetry": 0.13, "isotope": "17O", "quadrupole_coupling_size_MHz": 0.888, "highest_NQR_line_MHz": 0.265}, "O2": {"Vzz_1e21_V_per_m2": 2.11, "asymmetry": 0.69, "isotope": "17O", "quadrupole_coupling_size_MHz": 1.3, "highest_NQR_line_MHz": 0.363}}}, "ground_state": {"method": "r²SCAN", "program": "dft", "energy_above_hull_meV_per_atom": 64, "magnetic_order": "none"}, "notes_on_the_results": {"notes": ["By Löwdin's projections, Re's d orbitals hold 4.55 electrons, and dxy + dx²−y² − (dxz + dyz)/2 − dz² is +0.03, with z along the axis of Vzz. These counts move charge from anions to cations, so they compare only between sites with like neighbours, and to about 0.03 electron. A positive imbalance makes Vzz more positive, but uneven p orbitals, which aren't counted, often outweigh it.", "Where the asymmetry is near 1, Vzz's sign and axis say little."]}, "run_times": {"this_property": ["r²SCAN single point with electric field gradients (12 atoms, 252 k-points, 800 eV cutoff): 42 s on 4 vCPUs (Intel Xeon).", "r²SCAN single point (12 atoms, 252 k-points): 38 s on 4 vCPUs (Intel Xeon).", "Together these used 5.3 vCPU-minutes."]}}